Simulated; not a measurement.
{"formula": "Cs3YSc2Se6", "space_group": "C2/m", "property": "spin–orbit splittings at the band edges", "method": {"name": "r²SCAN with spin–orbit coupling", "program": "dft", "known_error": "In our tests on 11 semiconductors with no atom heavier than tellurium, r²SCAN's split-off energies were typically 5% under the measured ones (in Carrier and Wei, arXiv:cond-mat/0403409), while its gaps are usually too narrow, and its spin splittings have had only one test against measurement (Sakano et al., arXiv:1205.3005)."}, "notes": ["The bands, and so the gap, were made self-consistent with spin–orbit coupling, with no atom moved.", "The crystal has an inversion, which with time reversal keeps every level twofold, so no band's spins are split.", "Coordinates of k are in the reciprocal axes of the conventional cell.", "The remaining notes are on the crystal's structure and ground state.", "The gap in r²SCAN+rVV10 is typically 20 to 30% too narrow, by our tests."], "structure": {"cell": {"a": 7.071, "b": 12.244, "c": 8.593, "beta": 105.94}, "sites": [["Cs", "2a", 0, 0, 0], ["Cs", "4g", 0, 0.3363, 0], ["Y", "2d", 0, 0.5, 0.5], ["Sc", "4h", 0, 0.1669, 0.5], ["Se", "4i", 0.2146, 0, 0.68], ["Se", "8j", 0.2332, 0.3272, 0.6814]], "relaxed_in": "r²SCAN+rVV10", "starting_structure": "a calculated one from the Alexandria database"}, "values": {"r²SCAN_gap_without_the_coupling_eV": 1.81, "r²SCAN_gap_with_the_coupling_eV": 1.68, "valence_top_at": "Γ", "conduction_bottom_at": "zone-boundary point k = (0, 1, 0)", "valence_split_off_energy_eV": 0.42, "valence_spin_splitting_meV": 0, "valence_spin_splitting_coefficient_α_eV_Å": 0, "conduction_spin_splitting_meV": 0, "conduction_spin_splitting_coefficient_α_eV_Å": 0}, "ground_state": {"method": "r²SCAN+rVV10", "program": "dft", "energy_above_hull_meV_per_atom": 8, "magnetic_order": "none"}, "notes_on_the_results": {"notes": ["Without the coupling, the valence edge at Γ has three levels within 229 meV. With it, the second pair of levels there lies 122 meV lower than the first, and the third 523 meV lower. That fits one threefold level which the crystal field has split, with a split-off energy of 416 meV, though the levels' orbitals weren't examined.", "Without the coupling, the conduction edge isn't a threefold level that lies clear of the other bands, so it gets no split-off energy."]}, "run_times": {"this_property": ["r²SCAN single point, 2 runs (12 atoms): 8 s (24 k-points) and 35 s (108 k-points) on 4 vCPUs.", "r²SCAN single point with band energies, 2 runs (12 atoms, 24 k-points): 4 s (bands at 52 k-points) and 9 s (bands at 77 k-points) on 16 vCPUs (AMD EPYC).", "r²SCAN single point with band energies (12 atoms, 24 k-points, bands at 34 k-points): 24 s on 4 vCPUs (Intel Xeon).", "r²SCAN+SOC single point with band energies (12 atoms, 24 k-points, with a search for the band edges over many further k-points): 23 s on 16 vCPUs (Intel Xeon).", "Together these used 14 vCPU-minutes."]}}